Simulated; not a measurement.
{"fragment": "CH2C(CH)CH2", "formula": "C4H5", "face": "HfN(100)", "about": "Part of a network of reactions for the thermal atomic layer deposition of HfN on itself. The slab was cut from the crystal at rev-vdW-DF2's lattice (a = 4.529 Å), and is 6.9 Å thick, with its lowest 50% of atoms held and Hf and N outermost. In rev-vdW-DF2 it had the lowest surface energy of 6 endings with the film's own formula, of 6 low-index faces that aren't polar, each in its smallest cell. In rev-vdW-DF2's tests of this slab with Cl, CO and an adatom, a finer k-mesh than the energies' moved an energy of adsorption by up to 0.02 eV (1.1%), a wider cell (where the site was the same) by 0.01 eV (0.6%), and more held layers by 0.07 eV (3.0%), where the percentages are of those energies' mean size. Its low work function can bring the program's warning of density in the vacuum, but 7.5 Å more vacuum moved the energies of NH₃, NH₂ and Br by at most 0.001 eV (0.1% of their binding). Vibrations are taken on a rigid slab, so by the reduced mass the stretch of a bond to one of its N, other than H's, can be a quarter or more too low.", "method": "Plane-wave PAW DFT. rev-vdW-DF2 made the structures and vibrations, from starts that learned potentials proposed, and r²SCAN+rVV10, optB88-vdW and RPBE are single points on those structures. optB88-vdW is close kin to rev-vdW-DF2, so their agreement shows little, and RPBE has no dispersion, so it binds large fragments too weakly. A star marks what is adsorbed. Each fragment is alone in its cell on a clean face, where a film that grows is crowded and rough. Energies are electronic, with no zero-point energy unless they say so. The slab is Hf40N40, with its lowest 40 atoms held, in a cell of 1.03 nm² by 22.5 Å, with a dipole correction. Its k-mesh is 2×2 shifted for structures and 3×3 for energies, which are extrapolated from a Gaussian smearing of 0.2 eV. Each energy had a search for lower electronic states. rev-vdW-DF2's also tested for a magnet, and the other methods have spin only where it found one. Free molecules and solids were relaxed in rev-vdW-DF2 too, in cells and meshes of their own, and each method has one cutoff for them and the slab. Atoms count as bonded within 1.22 times the sum of their covalent radii plus 0.1 Å, and hollows of different stacking aren't told apart. Wavenumbers are with the slab held still, so by the reduced mass the stretch of a bond to one of its atoms is too low, by up to about half where that atom is much the lighter.", "search": "The learned potential PET-MAD relaxed 112 starts, which were made by docking it at random sites. It then tried 64 changes to the lowest. Another learned potential relaxed 144 more starts. DFT relaxed 4 of the proposed structures.", "known_errors": ["Against 9 binding energies of H, O and small molecules on Ru, Rh and Ir, derived from measurements, the mean absolute error was 0.33 eV (29% of the mean size) in rev-vdW-DF2, 0.49 (43%) in r²SCAN+rVV10, 0.33 (29%) in optB88-vdW and 0.29 (25%) in RPBE. In rev-vdW-DF2, all of them were too strong. RPBE's error is mostly that of NH₃ and two alkanes, which it binds too weakly or not at all. In rev-vdW-DF2, 7 differences between them of over 0.2 eV (0.61 on average) were 25% off, and 100% had the right sign. So rev-vdW-DF2 missed our pass mark (0.2 eV and 25%, with differences under 50% off and 85% right in sign). Trends between faces are barely tested. No measured case had a halogen, a precursor or a large ligand, or was on Mo or a compound.", "A random 75 early fragments were searched again, about three times as hard and from another seed. In rev-vdW-DF2 that found a state over 0.1 eV lower (3% of a mean formation energy) in 6 of them, by at most 0.8 eV. The larger ones among them had had about 50 to 65 starts on PET-MAD, where later ones have 112."], "first_starts_that_became_something_else_on_PET-MAD": {"cyclo[C(CH2)CH2CH]*": 4, "cyclo[C(CH)CH2CH2]*": 3, "CH2CCH2* + CH*": 1}, "formation_energy_eV": {"reaction": "4 CH4(g) → CH2C(CH)CH2* + 5.5 H2(g)", "rev-vdW-DF2": 3.56, "r²SCAN+rVV10": 3.52, "optB88-vdW": 3.28, "RPBE": 4.81, "range": "1.53 eV, 40% of their mean size (0.28 eV without RPBE)", "signs": "agree"}, "in_rev-vdW-DF2": {"bonded": "C to 2 Hf; C to 1 Hf (×2)", "bonds_to_the_slab_Å": {"C1–Hf(s)": [2.36, 2.36], "C4–Hf(s)": [2.44], "C7–Hf(s)": [2.44]}, "own_bonds_Å": {"C1–H2": 1.11, "C1–C3": 1.5, "C3–C4": 1.44, "C4–H5": 1.1, "C4–H6": 1.1, "C3–C7": 1.44, "C7–H8": 1.1, "C7–H9": 1.1}, "bader_charge_e": -1.57, "bader_charges_e": {"C1": -0.81, "H2": -0.01, "C3": 0.02, "C4": -0.36, "H5": -0.02, "H6": -0.01, "C7": -0.36, "H8": -0.02, "H9": -0.01}, "work_function_eV": {"clean": 2.87, "with_it": 3.49}, "d_band_centre_of_the_bonded_atoms_when_clean_eV": 1.44, "largest_move_of_a_slab_atom_Å": 0.3, "wavenumbers_cm-1": "128 163 166 275 307 396 412 473 492 618 625 709 711 834 855 987 993 1020 1238 1254 1417 1424 2917 2936 2948 3029 3033", "poses_and_their_eV_above_it_on_the_structures_mesh": [["C to 2 Hf; C to 1 Hf (×2)", 0.0], ["C to 2 Hf; C to 1 Hf (×3)", 0.03]], "structure_Å": "C1 0.00 0.00 1.85; H2 -0.67 -0.21 2.71; C3 1.37 0.46 2.27; C4 2.45 -0.48 2.35; H5 3.35 -0.13 2.90; H6 2.16 -1.51 2.60; C7 1.67 1.86 2.36; H8 2.59 2.12 2.90; H9 0.82 2.51 2.59; Hf(s) 0.10 -1.57 0.10; Hf(s) -0.86 1.32 0.10; Hf(s) 3.15 -0.63 0.02; Hf(s) 2.14 2.41 0.02"}, "run_times": ["a search for a fragment's poses with the learned potential PET-MAD (89 atoms): 349 s on 16 vCPUs (AMD EPYC).", "relaxations with a learned potential, and not DFT (89 atoms): 24 s on one shared H100.", "rev-vdW-DF2 relaxation of a slab, 5 runs (80 to 89 atoms): 41 to 245 s each on 16 vCPUs (AMD EPYC).", "rev-vdW-DF2 single point on a slab, with a search for lower electronic states, 4 runs (80 to 89 atoms): 29 to 1,102 s each on 16 vCPUs (AMD EPYC, Intel Xeon).", "r²SCAN+rVV10 single point on a slab, with a search for lower electronic states, 2 runs (80 to 89 atoms): 280 to 399 s each on 16 vCPUs (AMD EPYC, Intel Xeon).", "optB88-vdW single point on a slab, with a search for lower electronic states, 2 runs (80 to 89 atoms): 74 to 164 s each on 16 vCPUs (AMD EPYC, Intel Xeon).", "RPBE single point on a slab, with a search for lower electronic states, 2 runs (80 to 89 atoms): 51 to 88 s each on 16 vCPUs (AMD EPYC, Intel Xeon).", "rev-vdW-DF2 force constants of an adsorbate by finite differences in the DFT code, 2 runs (89 atoms): 393 to 594 s each on 16 vCPUs (AMD EPYC)."]}